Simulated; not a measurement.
{"step": "AlCl3* → AlCl2* + Cl*", "covered_by": "N(CH3)2*, 5 in the cell, or 4.3 a nm²", "face": "Al₃Sc(111)", "about": "Part of a network of reactions for the thermal atomic layer deposition of Al3Sc on itself. The slab was cut from the crystal at rev-vdW-DF2's lattice (a = 4.094 Å), and is 7.3 Å thick, with its lowest 50% of atoms held and Al and Sc outermost. In rev-vdW-DF2 it had the lowest surface energy of 9 endings of 5 low-index faces that aren't polar, each in its smallest cell, at chemical potentials midway between those of the film's equilibria with its two neighbouring solids. In rev-vdW-DF2's tests of this slab with Cl, CO and an adatom, a finer k-mesh than the energies' moved an energy of adsorption by up to 0.03 eV (2.3%), a wider cell (where the site was the same) by 0.04 eV (2.8%), and more held layers by 0.11 eV (7.6%), where the percentages are of those energies' mean size.", "method": "Plane-wave PAW DFT in our DFT code. rev-vdW-DF2 made the structures and vibrations, from starts that learned potentials proposed, and r²SCAN+rVV10, optB88-vdW and RPBE are single points on those structures. optB88-vdW is close kin to rev-vdW-DF2, so their agreement shows little. RPBE has no dispersion, so it binds large fragments too weakly, to the slab and to each other. A star marks what is adsorbed. Energies are electronic, with no zero-point energy unless they say so. PET-MAD ran with D3 dispersion. The slab is Al48Sc16, with its lowest 32 atoms held, in a cell of 1.16 nm² by 25 Å, with a dipole correction. Its k-mesh is 2×2 shifted for structures and 3×3 shifted for energies, which are extrapolated from a Gaussian smearing of 0.2 eV. Each energy had a search for lower electronic states. rev-vdW-DF2's also tested for a magnet, and the other methods have spin only where it found one. In a bond or a structure the slab's atoms are marked (s) and the layer's (l), and z is from the slab's highest atom under the layer alone. Atoms count as bonded within 1.22 times the sum of their covalent radii plus 0.1 Å, and hollows of different stacking aren't told apart. Wavenumbers are with the slab held still, so by the reduced mass the stretch of a bond to one of its atoms is too low, by up to about half where that atom is much the lighter. The layer is held still too, so the stretch of a heavy atom's bond to one of its light atoms can be several times too low. The layer's copies are spectators, and whatever the equation names is added to them. Every structure has that same count, which stay whole on the slab but are arranged anew, and its energy is taken against the layer alone, as its own search arranged it, which needn't be the lowest way. What is added can squeeze the spectators into the rest of a small cell, which can cost more than on a wide face at this coverage. Only a metal atom that is added, bare or in a complex, may bond to spectators, and not if one of its ligands is their like. Any other bond to one counts as another species, and so as another step. Whether such a layer would form, or last at a process's temperature, isn't tested here. Each reactant and product is at its lowest found, in a cell of its own with the whole layer. But AlCl3* was sought by landing the free molecule, so a lower form may lie behind a barrier. A path may pass through such a form, and the values still count from the given one.", "the_layer_alone_in_rev-vdW-DF2": {"copies_by_their_bonds": {"N to 1 Al and 1 Sc": 4, "N to 1 Sc": 1}}, "search": "The learned potential PET-MAD began 18 scans and 40 guesses with the bonds half made, tried tops in 80 further arrangements of the spectators, and refined the lowest. DFT tried 2 of its lowest paths, and a lower one may exist. Moves between sites, of the spectators too, are taken to be faster than the step.", "known_errors": ["Against 15 barriers of small molecules on Ru, Rh, Ir and NiAl, derived from measurements (three are those of functionals that match molecular beams, one of them RPBE), the mean absolute error was 0.41 eV (46% of the mean size) in rev-vdW-DF2, 0.50 (55%) in r²SCAN+rVV10, 0.35 (39%) in optB88-vdW and 0.16 (18%) in RPBE. On average rev-vdW-DF2 put the 7 from the gas 0.56 eV (77%) too low, the 5 splittings on the surface 0.29 eV (31%) too low and the 3 recombinations 0.28 eV (22%) too high. In rev-vdW-DF2, 29 differences between them of over 0.2 eV (0.87 on average) were 58% off, and 86% had the right sign. So rev-vdW-DF2 missed our pass mark (0.2 eV and 25%, with differences under 50% off and 85% right in sign). RPBE met it. Trends between faces are barely tested. No measured case had a halogen, a precursor or a large ligand, or was on Mo or a silicide.", "In all 26 whole reactions that were checked against tabulated enthalpies (of metal halides, carbonyls and RuO₄), all four methods put the way from the gaseous precursor to the film too far uphill, by a mean 1.6 to 1.9 eV a molecule (47% to 57% of the mean size). Their spread doesn't show this error, and how it's shared among the steps is unknown.", "That check is of clean faces. Among spectators only two values were checked, water's binding among O on Ru and CO's barrier to burning among O on Rh (with 0.44 of a layer, against the measured 0.5), and the mean absolute error was 0.18 eV (20% of the mean size) in rev-vdW-DF2, 0.33 (37%) in r²SCAN+rVV10, 0.18 (21%) in optB88-vdW and 0.27 (30%) in RPBE. These are too few for a pass.", "A lower arrangement may exist. A fragment that is no step's reactant has seldom had such a start.", "Of 161 random states and tops on covered faces, a search twice as long from another seed found one lower by over 0.1 eV for 29 (18%), by 1.12 eV at most, and only a higher one for 25. It found one for 1 of the 2 that had none.", "In 14 random cases with no spin in the narrower cells, VASP's r²SCAN+rVV10 gave the saddles' heights over their two ends within 0.008 eV of this program's on average (1.0% of their mean size), and 0.04 eV at worst."], "outcome": "The top is a saddle that was converged on DFT's forces, with a negative curvature along its mode. DFT relaxations from its two sides gave the structures before and after it. Those could stop at 0.05 eV/Å, so either may be a shelf and no true minimum.", "top_above_the_reactants_eV": {"covered": {"rev-vdW-DF2": 0.31, "r²SCAN+rVV10": 0.42, "optB88-vdW": 0.33, "RPBE": 0.64, "range": "0.33 eV, 78% of their mean size (0.11 eV without RPBE)"}, "clean": {"rev-vdW-DF2": 0.08, "r²SCAN+rVV10": 0.13, "optB88-vdW": 0.09, "RPBE": 0.12}}, "top_above_the_free_molecule_eV": {"covered": {"rev-vdW-DF2": -0.97, "r²SCAN+rVV10": -0.99, "optB88-vdW": -1.1, "RPBE": 0.89, "range": "1.99 eV, 202% of their mean size (0.13 eV without RPBE)", "signs": "differ, but only by RPBE's"}, "clean": {"rev-vdW-DF2": -1.72, "r²SCAN+rVV10": -1.72, "optB88-vdW": -1.75, "RPBE": -0.78}}, "rise_of_the_top_from_the_clean_face_eV": {"rev-vdW-DF2": 0.75, "r²SCAN+rVV10": 0.73, "optB88-vdW": 0.64, "RPBE": 1.67, "range": "1.03 eV, 109% of their mean size (0.11 eV without RPBE)", "signs": "agree"}, "entrance": "PET-MAD pressed the molecule through the layer onto the slab and lifted it off in several ways, and DFT relaxed only the highest point of the lowest one or two, with the height of its centre held and springs that keep its bonds from stretching far, which can raise it. A point whose layer then moved by over 0.8 Å is passed over, so the easiest way in may be lower. It lay 4.9 Å from the slab, and at -0.21 eV against the free molecule in rev-vdW-DF2. So no clear barrier over the gas was seen, but the potential may hide one further in. The layer moved by up to 0.5 Å in that relaxation, so a point further in may lie higher.", "rates": {"about": "By transition-state theory, at kT/h over the highest in free energy of the top and the two sides, with no tunnelling, diffusion or count of equivalent paths. Where two fragments meet, a constant is per site, and is to be multiplied by both coverages. The adsorbate's atoms vibrate harmonically on a rigid slab, with imaginary modes and those under 50 cm⁻¹ raised to that, which understates the entropy of what is loosely bound. They leave out the layer's own vibrations and the entropy of its arrangements. The products apart have no energy here, so no rise to them is counted.", "°C": [200, 300, 400], "forward": {"rev-vdW-DF2_zero_point_change_to_the_top_eV": 0.0, "rev-vdW-DF2_prefactor_over_the_top_at_300_°C_per_s": "4.8e+11", "log10_rate_constant_per_s": {"rev-vdW-DF2": [8.4, 9.0, 9.4], "r²SCAN+rVV10": [7.2, 8.0, 8.6], "optB88-vdW": [8.2, 8.8, 9.2], "RPBE": [4.9, 6.1, 6.9], "range": [3.5, 2.9, 2.5], "range_without_RPBE": [1.2, 1.0, 0.8]}}, "from_the_gas": {"about": "Of an ideal gas that is trapped at every collision, and then either leaves or takes this step, on 15 sites a nm². It assumes a free way to where the path begins, which may be a ready hole in the layer, so the real chance may be orders of magnitude lower.", "collisions_per_site_and_s_at_10_Pa": [7000.0, 6400.0, 5900.0], "log10_chance_per_collision_if_the_way_in_is_free": {"rev-vdW-DF2": [0.0, 0.0, 0.0], "r²SCAN+rVV10": [0.0, 0.0, 0.0], "optB88-vdW": [0.0, 0.0, 0.0], "RPBE": [-15.7, -13.8, -12.5], "range": [15.7, 13.8, 12.5], "range_without_RPBE": [0.0, 0.0, 0.0]}}}, "in_rev-vdW-DF2": {"apart": {"AlCl3*": "Cl to 1 Sc; Al to a spectator's N"}, "along_the_path": {"before": {"eV_against_the_top_on_the_structures_mesh": -0.12, "parting_Al1–Cl4_Å": 2.66, "bonded": "Al to 2 Al and 1 Sc; Cl to 1 Sc; Cl to 1 Al and 1 Sc; Al to a spectator's N"}, "top": {"eV_against_the_top_on_the_structures_mesh": 0.0, "parting_Al1–Cl4_Å": 3.38, "bonded": "Al to 2 Al and 1 Sc; Cl to 1 Sc; Cl to 1 Al and 1 Sc; Al to a spectator's N"}, "after": {"eV_against_the_top_on_the_structures_mesh": -0.04, "parting_Al1–Cl4_Å": 3.75, "bonded": "Al to 2 Al and 1 Sc; Cl to 1 Sc; Cl to 1 Al and 1 Sc; Al to a spectator's N"}}, "at_the_top": {"bonds_to_the_slab_Å": {"Al1–Al(s)": [2.67, 2.94], "Al1–Sc(s)": [3.17], "Cl3–Sc(s)": [2.6], "Cl4–Sc(s)": [2.44], "Cl4–Al(s)": [2.59]}, "own_bonds_Å": {"Al1–Cl2": 2.17, "Al1–Cl3": 2.22}, "bader_charge_e": -0.86, "bader_charges_e": {"Al1": 1.52, "Cl2": -0.8, "Cl3": -0.83, "Cl4": -0.75}, "work_function_eV": {"the_layer_alone": 3.33, "with_it": 3.87}, "wavenumbers_cm-1": "50 86 113 122 152 165 174 212 255 345 405 457", "to_the_nearest_spectators_Å": ["Al1–N(l) 1.93", "Cl4–H(l) 2.56", "Cl3–H(l) 2.78"], "structure_Å": "Al1 0.00 0.00 2.12; Cl2 -0.85 -0.34 4.09; Cl3 0.75 2.08 2.33; Cl4 -2.74 -1.93 1.73; Sc(s) 0.60 1.99 -0.26; Al(s) -0.88 -0.39 -0.36; Al(s) 2.05 -0.70 0.14; Sc(s) -2.28 -2.96 -0.43; Al(s) -3.76 -0.39 -0.08; N(l) 1.66 -0.98 2.18; H(l) -4.95 -1.17 2.78; H(l) -1.43 3.77 2.69"}}, "notes": ["AlCl3* is bound differently on the clean face (Al to 2 Al and 1 Sc; Cl to 1 Al and 1 Sc; Cl to 1 Sc), so the two faces' values are of unlike states.", "In RPBE the reactant lies above the free molecule at this structure, so barriers and rates from that state mean little there."], "doubts": ["Some of these results are doubtful; see the notes after them."], "notes_on_the_results": {"doubts": ["On a rigid slab the saddle has no imaginary mode, so its lowest one is left out of the rates.", "The top, with the layer, moves an atom of the slab by about 1.13 Å, so it doesn't simply lie on the face as that was cut."]}, "run_times": ["a search for a fragment's layers with the learned potential PET-MAD (172 atoms): 4,775 s on 16 vCPUs (AMD EPYC).", "anneals by molecular dynamics, and relaxations with a learned potential, and not DFT (109 atoms): 135 s on one shared H100.", "relaxations with a learned potential, and not DFT (109 atoms): 2 s on one shared H100.", "rev-vdW-DF2 relaxation of a slab in our DFT code, 5 runs (109 atoms): 115 to 253 s each on 16 vCPUs (AMD EPYC, Intel Xeon).", "rev-vdW-DF2 single point on a slab in our DFT code, with a search for lower electronic states, 3 runs (109 to 113 atoms): 21 to 265 s each on 16 vCPUs (AMD EPYC).", "a search for a fragment's poses with the learned potential PET-MAD (68 atoms): 628 s on 16 vCPUs (AMD EPYC).", "a search for a step's saddles with the learned potential PET-MAD, 2 runs (68 to 113 atoms): 484 to 1,656 s each on 16 vCPUs (AMD EPYC).", "a search for a fragment's poses among spectators with the learned potential PET-MAD (113 atoms): 804 s on 16 vCPUs (Intel Xeon).", "rev-vdW-DF2 search for a saddle and its ends in our DFT code, with the learned potential PET-MAD choosing the steps (113 atoms): 308 s on 16 vCPUs (AMD EPYC).", "r²SCAN+rVV10 single point on a slab in our DFT code, with a search for lower electronic states, 2 runs (109 to 113 atoms): 86 to 140 s each on 16 vCPUs (AMD EPYC).", "optB88-vdW single point on a slab in our DFT code, with a search for lower electronic states, 2 runs (109 to 113 atoms): 37 to 45 s each on 16 vCPUs (AMD EPYC).", "RPBE single point on a slab in our DFT code, with a search for lower electronic states, 2 runs (109 to 113 atoms): 24 to 31 s each on 16 vCPUs (AMD EPYC).", "rev-vdW-DF2 force constants of an adsorbate by finite differences in our DFT code (113 atoms): 218 s on 16 vCPUs (AMD EPYC)."]}